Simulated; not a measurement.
{"formula": "TiCoPt2", "space_group": "I4/mmm", "property": "relaxed structure and formation energy", "method": {"name": "r²SCAN", "program": "our DFT code", "known_error": "On magnetic metals in our tests, it missed measured formation enthalpies by 0.08 eV per atom and volumes by 2% on average. Its competing phases and elements may have used any of our builds. Put on one zero, their energies agreed within 0.13 meV per atom in nine of ten, but about one magnetic run in fifty ended in another state."}, "notes": ["A learned potential took the relaxation's first steps, and DFT finished it. No distortion of lower symmetry was looked for, except any that an order of spins or orbitals brings, so the crystal may be unstable against one.", "The values with spin–orbit coupling rest on a further run, with no atom moved and the spins started along c. All the others leave it out. In our tests on six compounds, our DFT code and VASP differed by 0.01 eV per atom on average in the coupling's effect on the formation energy.", "The hull is built from a list of measured and predicted phases of these elements, in the same method. Most of those were relaxed by a learned potential and then loosely by DFT, which in a few left the potential's cell as it was.", "In our tests the cohesive energies of 22 transition metals missed by 0.4 eV per atom on average, and a compound carries its elements' errors in proportion.", "The states at the Fermi level are averaged over about 0.1 eV.", "The formation energy is relative to ω-Ti (lower in r²SCAN than its usual form), ferromagnetic fcc Co (lower in r²SCAN than its usual form) and fcc Pt.", "r²SCAN puts the magnetic metals Cr, Fe and Co too low in energy beside many of their compounds, so one that has been made can seem unstable, most of all where that element is among its competing phases. In our tests, the formation energies of CoSb, Co₂P, Zr₂Co, HfCo₂, FeGe, FeSi and Cr₃Si lay about 0.1 to 0.2 eV per atom above measured ones, but those of Pt's alloys with Cr or Fe (CrPt₃, FePt, FePt₃ and Fe₃Pt) lay about as far below.", "r²SCAN can give a metal moments that are too large, or that the real one lacks, and can choose the wrong order."], "structure": {"cell": {"a": 3.853, "c": 7.628}, "sites": [["Ti", "2a", 0, 0, 0], ["Co", "2b", 0, 0, 0.5], ["Pt", "4d", 0, 0.5, 0.25]], "relaxed_in": "r²SCAN", "before_relaxation": {"source": "a calculated one from the Alexandria database", "space_group": "I4/mmm", "cell": {"a": 3.861, "c": 7.69}, "sites": [["Ti", "2a", 0, 0, 0], ["Co", "2b", 0, 0, 0.5], ["Pt", "4d", 0, 0.5, 0.25]]}}, "values": {"formation_energy_eV_per_atom": -0.762, "energy_above_hull_meV_per_atom": 0, "cohesive_energy_eV_per_atom": 5.95, "band_gap_eV": 0.0, "states_at_fermi_level_per_eV_per_atom": 0.44, "unenhanced_sommerfeld_coefficient_mJ_per_K2_per_mol_of_atoms": 1.03, "density_g_per_cm3": 14.57, "volume_Å3_per_atom": 14.16, "magnetic_order": "ferromagnetic", "kind_of_order_is_decided_in_this_method": true, "net_moment_μB_per_formula_unit": 1.8, "formation_energy_with_spin_orbit_eV_per_atom": -0.751, "band_gap_with_spin_orbit_eV": 0.0, "states_at_fermi_level_with_spin_orbit_per_eV_per_atom": 0.46, "dimensions_of_bonding": 3, "is_polar": false, "nearest_neighbours_Å": {"Co–Pt": 2.71, "Ti–Pt": 2.71}, "neighbours": {"Ti": "8 Pt at 2.71 Å and 4 Co at 2.72 Å [cuboctahedron]", "Co": "8 Pt at 2.71 Å and 4 Ti at 2.72 Å [cuboctahedron]", "Pt": "4 Ti at 2.71 Å, 4 Co at 2.71 Å and 4 Pt at 2.72 Å [cuboctahedron]"}, "shortest_distances_of_other_pairs_Å": {"Ti–Ti": 3.85, "Co–Co": 3.85}, "lowest_mixture_of_other_formulas": [{"formula": "Ti3Pt5", "space_group": "Ibam", "share_of_atoms": 0.5, "formation_energy_eV_per_atom": -1.021, "structure_is_from": "the Materials Project"}, {"formula": "TiPt3", "space_group": "P6_3/mmc", "share_of_atoms": 0.25, "formation_energy_eV_per_atom": -0.919, "structure_is_from": "the Materials Project"}, {"formula": "Co", "share_of_atoms": 0.25}], "energy_above_that_mixture_meV_per_atom": -21}, "notes_on_the_results": {"notes": ["Another structure of this formula, one from Alexandria in space group P4/mmm, is level with the crystal, and has nearly the same volume."]}, "run_times": {"relaxation_and_ground_state": ["The learned potential PET-OMat, first guess at the structure, which DFT may not use (4 atoms): 11 s on 4 vCPUs (AMD EPYC).", "Our DFT code, r²SCAN single point, 8 runs: from 5 s (4 atoms, 147 k-points, spin-polarised) to 18 s (8 atoms, 432 k-points, spin-polarised, light settings) on 4 vCPUs (AMD EPYC), summing to 81 s.", "Our DFT code, r²SCAN single point, 4 runs (spin-polarised): from 14 s (8 atoms, 500 k-points, light settings) to 20 s (16 atoms, 256 k-points, light settings) on 16 vCPUs (AMD EPYC), summing to 67 s.", "Our DFT code, r²SCAN relaxation (4 atoms, 800 k-points, spin-polarised, 5 steps): 17 s on 4 vCPUs (AMD EPYC).", "Our DFT code, r²SCAN relaxation, 2 runs (spin-polarised, 5 steps): 13 s (8 atoms, 384 k-points) and 15 s (4 atoms, 3,456 k-points) on 16 vCPUs (AMD EPYC).", "Our DFT code, r²SCAN single point with band energies (4 atoms, 3,456 k-points, bands at 301 k-points, spin-polarised): 13 s on 16 vCPUs (AMD EPYC).", "Our DFT code, r²SCAN single point with density of states (4 atoms, 15×15×15 k-mesh, spin-polarised): 14 s on 16 vCPUs (AMD EPYC).", "Our DFT code, r²SCAN+SOC single point with density of states (4 atoms, 15×15×15 k-mesh): 33 s on 16 vCPUs (AMD EPYC).", "Together these used 49 vCPU-minutes."]}}